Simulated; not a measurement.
{"formula": "NbRhGe", "space_group": "F-43m", "property": "point defect", "of": {"defect": "Al on Ge's site"}, "method": {"name": "r²SCAN supercell at one k-point, searched from several starting structures in PBEsol, corrected for its size, and set against HSE06's band edges", "program": "VASP 6.6.1, with our DFT code for the band edges and the permittivity, and pydefect 0.10.1 for the correction", "known_error": "Twenty-four acceptors' levels were 0.26 eV from measured ones on average, and mostly too deep; formation energies were 0.5 eV off for Schottky and Frenkel pairs, nearly all in halides, and a like calculation of neutral oxygen vacancies was 0.8 eV off."}, "notes": ["Charges from +1 to −1 were calculated, in a supercell of 48 atoms whose images lie 10.3 Å apart. There, at one mean-value k-point, away from Γ, VASP relaxed eight defect structures with PBEsol, and then, with r²SCAN, the best at each charge that the defect held. A relaxation stops, often at its first step in the second functional, once it is predicted to gain under 4 meV more in the first or 8 meV in the second, and that gain is counted. One that runs out of steps may have up to 50 meV left. The size correction (after Kumagai and Oba) uses a static permittivity of 29.", "This method can miss carriers that trap themselves on low-spin Co in its oxides, so it may miss one on Rh here, and a shallow level may in truth be deep.", "Only the nearest neighbours are listed, so longer bonds may be left out.", "The remaining notes are on the crystal's structure and ground state.", "In an intermetallic compound, boride, carbide or silicide of a transition metal, the gap in r²SCAN can be too wide as well as too narrow."], "caution": "The crystal's structure or ground state is in some doubt; see the notes after the results.", "values": {"host_band_gap_eV": 1.34, "stable_charges": [0, -1], "transition_levels": [{"charges": "0/-1", "above_valence_band_eV": 0.01, "below_conduction_band_eV": 1.34, "kind": "shallow acceptor"}], "formation_energy_with_fermi_level_at_valence_band_top_eV": {"0": 1.95, "-1": 1.96}, "formation_energy_with_fermi_level_in_mid_gap_eV": 1.28, "growth_for_these_energies": {"favours_the_defect": "most", "chemical_potentials_from_elements_at_0_K_eV": {"Al": -1.71, "Ge": -1.04}, "in_equilibrium_with": ["solid Nb₅Ge₃ from Alexandria", "solid NbRh₃ from the Materials Project", "solid NbRh₃Al₂ from OQMD"]}}, "structure": {"cell": {"a": 5.94}, "sites": [["Nb", "4a", 0, 0, 0], ["Rh", "4c", 0.25, 0.25, 0.25], ["Ge", "4b", 0.5, 0.5, 0.5]], "relaxed_in": "r²SCAN", "starting_structure": "a guess, made by putting other elements into a known structure and scaling its cell"}, "ground_state": {"method": "r²SCAN", "program": "our DFT code", "energy_above_hull_meV_per_atom": 7, "magnetic_order": "none"}, "notes_on_the_results": {"notes": ["Aligned by the mean electrostatic potential, HSE06's valence-band top lies 0.30 eV below r²SCAN's, and its conduction-band bottom 0.17 eV above r²SCAN's, whose gap is 0.87 eV with the supercell's settings. Unless it is said below, a deep level stays put while those edges move, so its depth changes by that edge's shift.", "The level (0/−1) is shallow: no deeper state of its hole was found by a search that began in PBEsol, and a hydrogen-like model with a calculated band mass of 0.44 free-electron masses binds it by under 0.01 eV.", "At a charge of −1, it has 4 Rh at 2.58 Å and 6 Nb at 2.96 Å, where Ge had 4 Rh at 2.57 Å and 6 Nb at 2.97 Å.", "The remaining notes are on the crystal's structure and ground state.", "The crystal lies 7 meV per atom above another structure of this formula, one from the Materials Project in space group Pnma."]}, "run_times": {"this_property": ["Our DFT code, r²SCAN single point (3 atoms, 6×6×6 k-mesh): 5 s on 4 vCPUs (Intel Xeon).", "Our DFT code, HSE06 single point with band energies (3 atoms, 7×7×7 k-mesh, bands at 3 k-points): 23 s on 16 vCPUs (Intel Xeon).", "Our DFT code, r²SCAN single point with band energies (3 atoms, 7×7×7 k-mesh, bands at 4 k-points): 6 s on 4 vCPUs (Intel Xeon).", "Our DFT code, r²SCAN DFPT Γ-point phonons, permittivity and Born charges with their ground state (3 atoms, 432 k-points, 1,024-point k-mesh for the density and further k-points of its own for the field's response): 32 s on 4 vCPUs (Intel Xeon).", "pydefect, finite-size charge corrections, 7 runs: 2 to 3 s each on 4 vCPUs (AMD EPYC), summing to 15 s.", "Its runs, timed or not, include those on the perfect crystal, and any on an element, but not those behind its hull of competing phases."]}}